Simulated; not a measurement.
{"formula": "Cs2GeSe3", "space_group": "C2/m", "property": "effective masses", "method": {"name": "r²SCAN+rVV10 without spin–orbit coupling or phonons, as the bare bands' conductivity masses, averaged over each edge's carriers at 300 K", "program": "The DFT code and BoltzTraP2 26.3.1", "known_error": "In our tests against HSE06 with spin–orbit coupling, r²SCAN's mean masses were 8% off for the electrons of 12 semiconductors and 13% off for the holes of nine, which were mostly too light."}, "notes": ["A carrier's mass is the harmonic mean over directions.", "The distance to the next band is the least at one k-point, among the states within 0.1 eV of the edge.", "Coordinates of k are in the reciprocal axes of the conventional cell.", "The remaining notes are on the crystal's structure and ground state.", "The gap in r²SCAN+rVV10 is typically 20 to 30% too narrow, by our tests."], "caution": "The crystal's structure or ground state is in some doubt; see the notes after the results.", "values": {"electron_mass_mₑ": 1.9, "electron_masses_by_direction_mₑ": {"at 21° from [101]": 1.3, "along b": 1.9, "along [10−1]": 3.5}, "electron_density_of_states_mass_mₑ": 1.8, "effective_density_of_conduction_states_at_300_K_per_cm3": 6.2e+19, "conduction_bottom_at": "zone-boundary point k = (1, 0, −0.5)", "distance_to_the_next_conduction_band_eV": 0.42, "hole_mass_mₑ": 2.1, "hole_masses_by_direction_mₑ": {"along b": 1.4, "at 16° from the normal to the ab plane": 2.3, "at 16° from a": 3.6}, "hole_density_of_states_mass_mₑ": 2.2, "effective_density_of_valence_states_at_300_K_per_cm3": 8e+19, "valence_top_at": "Γ", "distance_to_the_next_valence_band_eV": 0.01}, "structure": {"cell": {"a": 14.068, "b": 7.383, "c": 10.244, "beta": 123.53}, "sites": [["Cs", "4i", 0.0847, 0, 0.3615], ["Cs", "4i", 0.2991, 0, 0.1782], ["Ge", "4i", 0.3844, 0, 0.8168], ["Se", "4g", 0, 0.2582, 0], ["Se", "4i", 0.2053, 0, 0.7722], ["Se", "4i", 0.3941, 0, 0.6001]], "relaxed_in": "r²SCAN+rVV10", "starting_structure": "a calculated one from the Materials Project"}, "ground_state": {"method": "r²SCAN+rVV10", "program": "dft", "energy_above_hull_meV_per_atom": 0, "magnetic_order": "none"}, "notes_on_the_results": {"notes": ["The remaining notes are on the crystal's structure and ground state.", "Learned potentials relaxed some other structures of this formula and put them higher, and DFT didn't calculate them, so one may still be lower."]}, "run_times": {"this_property": ["r²SCAN+rVV10 single point with band energies, 5 runs (12 atoms, 3×3×3 k-mesh): from 9 s (bands at 37 k-points) to 25 s (bands at 320 k-points) on 16 vCPUs (AMD EPYC), summing to 1.8 min.", "BoltzTraP2, band interpolation and Boltzmann transport (12 atoms, 8 bands, 524 irreducible k-points): 5 s on 4 vCPUs (AMD EPYC).", "Together these used 29 vCPU-minutes."]}}